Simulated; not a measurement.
{"material": "amorphous Sc₀.₇Hf₀.₃O₁N₀.₄₃ on 4H-SiC", "family": "amorphous insulators on GaN and silicon carbide", "design": {"channel": "4H-SiC", "host": "Sc", "guest": "Hf", "share": 0.3, "nitrogen": 0.3}, "what": "one periodic stack of amorphous Sc₀.₇Hf₀.₃O₁N₀.₄₃ and 4H-SiC(0001), with two interfaces", "formula": "Hf12Sc28C120H24N20O48Si120", "method": "Quenched from the melt with the learned potential PET-MAD, and partly relaxed in r²SCAN with the channel's inner planes held. The barriers use this stack's line-up, HSE06 edges for the channel, and dielectric-dependent PBE0 edges for the vibrating glass. The channel is two mirrored halves, whose backs are capped with hydrogen and face each other across a gap.", "check_against_measurements": {"summary": "Barriers for holes were compared with 18 photoemission values from three groups, mostly of simple oxides on GaN. A change of insulator within one group's values was 0.63 eV off, against 1.03 eV for predicting no change, but among the metal oxides alone it was hardly better than predicting no change. Barriers for electrons failed the same check (1.6 eV off, no better than no change), and oxynitrides, the interface's own dipole and the other properties are unchecked.", "properties": {"barrier for holes": {"bar": "missed, with an error in a change of 0.63 eV, where 0.5 was allowed and predicting no change gives 1.03", "least_change_taken_as_resolved": "0.65 eV"}}, "failed": {"barrier for electrons": "an error in a change of 1.63 eV, against a bar of 0.50 and 1.60 for predicting no change"}}, "known_limit": "Against 12 measured cases on GaN and SiC, ten of this method's conduction edges were within about 0.8 eV, as often high as low. MgO's was about 3 eV too low, and that of an oxide of Al and Ti 1.5 eV too high. So a change in the barrier for electrons between insulators was no better than predicting none.", "caveats": ["By our own rule, a cell is partly crystallised if its cations' strongest Bragg peak is over half a perfect crystal's. Glassy ones have 0.15 to 0.4 of it, and some lie between.", "The hybrid's gaps of these glasses can miss those of real films by about 2 eV either way. Silica's is 9.9 eV against a measured 8.9 (Afanas'ev and Stesmans, 2000), and MgO's barriers on GaN are 2.3 eV for holes and 0.1 for electrons, against a measured 1.2 and 2.8 (Supardan and colleagues, 2019)."], "quench_ps": 13.8, "partly_crystallised": false, "strongest_bragg_peak_of_the_cations": 0.332, "barriers_ev": {"electrons": 0.054, "holes": 1.033}, "r2scan_gap_at_one_k_point_ev": 2.332, "largest_force_left_ev_angstrom": 0.086, "structure_from_learned_potential": {"lattice_angstrom": [[9.228, 5.328, 0.0], [-9.228, 5.328, 0.0], [0.0, 0.0, 43.95]], "sites_fractional": [["Si", 0.9989, 0.5032, 0.6236], ["Si", 0.163, 0.8358, 0.6237], ["Si", 0.9984, 0.0035, 0.6238], ["Si", 0.1649, 0.3369, 0.6239], ["Si", 0.3336, 0.671, 0.6239], ["Si", 0.3319, 0.1721, 0.624], ["Si", 0.4979, 0.5031, 0.6251], ["Si", 0.6659, 0.8364, 0.6231], ["Si", 0.498, 0.0052, 0.6242], ["Si", 0.6663, 0.3349, 0.6259], ["Si", 0.8325, 0.6701, 0.624], ["Si", 0.8324, 0.1671, 0.6235], ["C", 0.1659, 0.6699, 0.6101], ["C", 0.3304, 0.0031, 0.6101], ["C", 0.1662, 0.1704, 0.6094], ["C", 0.3327, 0.5041, 0.6097], ["C", 0.4992, 0.838, 0.6098], ["C", 0.5003, 0.3364, 0.6104], ["C", 0.6655, 0.6684, 0.6098], ["C", 0.8319, 0.0019, 0.6089], ["C", 0.6654, 0.1688, 0.61], ["C", 0.8319, 0.5025, 0.6102], ["C", 0.9983, 0.8351, 0.6094], ["C", 0.9984, 0.3363, 0.6096], ["Si", 0.1664, 0.667, 0.5664], ["Si", 0.3327, 0.0007, 0.5665], ["Si", 0.1669, 0.1675, 0.5665], ["Si", 0.3334, 0.5007, 0.5666], ["Si", 0.5, 0.8343, 0.5664], ["Si", 0.5001, 0.3339, 0.5669], ["Si", 0.6665, 0.6667, 0.5665], ["Si", 0.833, 0.0003, 0.5662], ["Si", 0.6662, 0.167, 0.5667], ["Si", 0.8327, 0.5002, 0.5667], ["Si", 0.9996, 0.8334, 0.5663], ["Si", 0.9997, 0.3338, 0.5664], ["C", 0.1667, 0.5, 0.552], ["C", 0.3333, 0.8333, 0.552], ["C", 0.1667, 1.0, 0.552], ["C", 0.3333, 0.3333, 0.552], ["C", 0.5, 0.6667, 0.552], ["C", 0.5, 0.1667, 0.552], ["C", 0.6667, 0.5, 0.552], ["C", 0.8333, 0.8333, 0.552], ["C", 0.6667, 1.0, 0.552], ["C", 0.8333, 0.3333, 0.552], ["C", 0.0, 0.6667, 0.552], ["C", 0.0, 0.1667, 0.552], ["Si", 0.1667, 0.5, 0.5089], ["Si", 0.3333, 0.8333, 0.5089], ["Si", 0.1667, 1.0, 0.5089], ["Si", 0.3333, 0.3333, 0.5089], ["Si", 0.5, 0.6667, 0.5089], ["Si", 0.5, 0.1667, 0.5089], ["Si", 0.6667, 0.5, 0.5089], ["Si", 0.8333, 0.8333, 0.5089], ["Si", 0.6667, 1.0, 0.5089], ["Si", 0.8333, 0.3333, 0.5089], ["Si", 0.0, 0.6667, 0.5089], ["Si", 0.0, 0.1667, 0.5089], ["C", 0.1667, 0.6667, 0.4946], ["C", 0.3333, 0.0, 0.4946], ["C", 0.1667, 0.1667, 0.4946], ["C", 0.3333, 0.5, 0.4946], ["C", 0.5, 0.8333, 0.4946], ["C", 0.5, 0.3333, 0.4946], ["C", 0.6667, 0.6667, 0.4946], ["C", 0.8333, 0.0, 0.4946], ["C", 0.6667, 0.1667, 0.4946], ["C", 0.8333, 0.5, 0.4946], ["C", 0.0, 0.8333, 0.4946], ["C", 0.0, 0.3333, 0.4946], ["Si", 0.1667, 0.6667, 0.4516], ["Si", 0.3333, 0.0, 0.4516], ["Si", 0.1667, 0.1667, 0.4516], ["Si", 0.3333, 0.5, 0.4516], ["Si", 0.5, 0.8333, 0.4516], ["Si", 0.5, 0.3333, 0.4516], ["Si", 0.6667, 0.6667, 0.4516], ["Si", 0.8333, 0.0, 0.4516], ["Si", 0.6667, 0.1667, 0.4516], ["Si", 0.8333, 0.5, 0.4516], ["Si", 0.0, 0.8333, 0.4516], ["Si", 0.0, 0.3333, 0.4516], ["C", 1.0, 0.5, 0.4375], ["C", 0.1667, 0.8333, 0.4375], ["C", 0.0, 0.0, 0.4375], ["C", 0.1667, 0.3333, 0.4375], ["C", 0.3333, 0.6667, 0.4375], ["C", 0.3333, 0.1667, 0.4375], ["C", 0.5, 0.5, 0.4375], ["C", 0.6667, 0.8333, 0.4375], ["C", 0.5, 1.0, 0.4375], ["C", 0.6667, 0.3333, 0.4375], ["C", 0.8333, 0.6667, 0.4375], ["C", 0.8333, 0.1667, 0.4375], ["Si", 1.0, 0.5, 0.3944], ["Si", 0.1667, 0.8333, 0.3944], ["Si", 0.0, 0.0, 0.3944], ["Si", 0.1667, 0.3333, 0.3944], ["Si", 0.3333, 0.6667, 0.3944], ["Si", 0.3333, 0.1667, 0.3944], ["Si", 0.5, 0.5, 0.3944], ["Si", 0.6667, 0.8333, 0.3944], ["Si", 0.5, 1.0, 0.3944], ["Si", 0.6667, 0.3333, 0.3944], ["Si", 0.8333, 0.6667, 0.3944], ["Si", 0.8333, 0.1667, 0.3944], ["C", 0.1667, 0.6667, 0.38], ["C", 0.3333, 0.0, 0.38], ["C", 0.1667, 0.1667, 0.38], ["C", 0.3333, 0.5, 0.38], ["C", 0.5, 0.8333, 0.38], ["C", 0.5, 0.3333, 0.38], ["C", 0.6667, 0.6667, 0.38], ["C", 0.8333, 0.0, 0.38], ["C", 0.6667, 0.1667, 0.38], ["C", 0.8333, 0.5, 0.38], ["C", 0.0, 0.8333, 0.38], ["C", 0.0, 0.3333, 0.38], ["H", 0.1667, 0.6667, 0.3557], ["H", 0.3333, 0.0, 0.3557], ["H", 0.1667, 0.1667, 0.3557], ["H", 0.3333, 0.5, 0.3557], ["H", 0.5, 0.8333, 0.3557], ["H", 0.5, 0.3333, 0.3557], ["H", 0.6667, 0.6667, 0.3557], ["H", 0.8333, 0.0, 0.3557], ["H", 0.6667, 0.1667, 0.3557], ["H", 0.8333, 0.5, 0.3557], ["H", 0.0, 0.8333, 0.3557], ["H", 0.0, 0.3333, 0.3557], ["Si", 0.9991, 0.5035, 0.999], ["Si", 0.1639, 0.8363, 0.0006], ["Si", 0.0045, 0.004, 0.0014], ["Si", 0.1672, 0.3367, 0.9992], ["Si", 0.3331, 0.6701, 0.9996], ["Si", 0.3361, 0.169, 0.9998], ["Si", 0.4997, 0.504, 0.9997], ["Si", 0.6726, 0.8422, 0.9971], ["Si", 0.5, 0.004, 0.0015], ["Si", 0.6693, 0.335, 0.9989], ["Si", 0.8332, 0.6698, 0.0007], ["Si", 0.8346, 0.1715, 0.0012], ["C", 0.166, 0.669, 0.0135], ["C", 0.3321, 0.0014, 0.0148], ["C", 0.1705, 0.1716, 0.0142], ["C", 0.3332, 0.5035, 0.014], ["C", 0.5023, 0.8362, 0.0133], ["C", 0.5026, 0.337, 0.0132], ["C", 0.6668, 0.6721, 0.0133], ["C", 0.8362, 0.0045, 0.014], ["C", 0.6674, 0.1696, 0.0149], ["C", 0.8332, 0.502, 0.014], ["C", 0.9989, 0.8353, 0.0153], ["C", 0.0012, 0.3383, 0.0139], ["Si", 0.1664, 0.6667, 0.057], ["Si", 0.3329, 0.0002, 0.0576], ["Si", 0.1676, 0.1678, 0.0572], ["Si", 0.3333, 0.5006, 0.0571], ["Si", 0.5007, 0.8333, 0.0569], ["Si", 0.5006, 0.334, 0.0568], ["Si", 0.6666, 0.668, 0.0568], ["Si", 0.8332, 0.0002, 0.0572], ["Si", 0.6668, 0.1674, 0.0576], ["Si", 0.8332, 0.5, 0.0571], ["Si", 0.9998, 0.8335, 0.0578], ["Si", 0.0004, 0.3345, 0.0571], ["C", 0.1667, 0.5, 0.0715], ["C", 0.3333, 0.8333, 0.0715], ["C", 0.1667, 1.0, 0.0715], ["C", 0.3333, 0.3333, 0.0715], ["C", 0.5, 0.6667, 0.0715], ["C", 0.5, 0.1667, 0.0715], ["C", 0.6667, 0.5, 0.0715], ["C", 0.8333, 0.8333, 0.0715], ["C", 0.6667, 1.0, 0.0715], ["C", 0.8333, 0.3333, 0.0715], ["C", 0.0, 0.6667, 0.0715], ["C", 0.0, 0.1667, 0.0715], ["Si", 0.1667, 0.5, 0.1146], ["Si", 0.3333, 0.8333, 0.1146], ["Si", 0.1667, 1.0, 0.1146], ["Si", 0.3333, 0.3333, 0.1146], ["Si", 0.5, 0.6667, 0.1146], ["Si", 0.5, 0.1667, 0.1146], ["Si", 0.6667, 0.5, 0.1146], ["Si", 0.8333, 0.8333, 0.1146], ["Si", 0.6667, 1.0, 0.1146], ["Si", 0.8333, 0.3333, 0.1146], ["Si", 0.0, 0.6667, 0.1146], ["Si", 0.0, 0.1667, 0.1146], ["C", 0.1667, 0.6667, 0.1289], ["C", 0.3333, 0.0, 0.1289], ["C", 0.1667, 0.1667, 0.1289], ["C", 0.3333, 0.5, 0.1289], ["C", 0.5, 0.8333, 0.1289], ["C", 0.5, 0.3333, 0.1289], ["C", 0.6667, 0.6667, 0.1289], ["C", 0.8333, 0.0, 0.1289], ["C", 0.6667, 0.1667, 0.1289], ["C", 0.8333, 0.5, 0.1289], ["C", 0.0, 0.8333, 0.1289], ["C", 0.0, 0.3333, 0.1289], ["Si", 0.1667, 0.6667, 0.1719], ["Si", 0.3333, 0.0, 0.1719], ["Si", 0.1667, 0.1667, 0.1719], ["Si", 0.3333, 0.5, 0.1719], ["Si", 0.5, 0.8333, 0.1719], ["Si", 0.5, 0.3333, 0.1719], ["Si", 0.6667, 0.6667, 0.1719], ["Si", 0.8333, 0.0, 0.1719], ["Si", 0.6667, 0.1667, 0.1719], ["Si", 0.8333, 0.5, 0.1719], ["Si", 0.0, 0.8333, 0.1719], ["Si", 0.0, 0.3333, 0.1719], ["C", 1.0, 0.5, 0.1861], ["C", 0.1667, 0.8333, 0.1861], ["C", 0.0, 0.0, 0.1861], ["C", 0.1667, 0.3333, 0.1861], ["C", 0.3333, 0.6667, 0.1861], ["C", 0.3333, 0.1667, 0.1861], ["C", 0.5, 0.5, 0.1861], ["C", 0.6667, 0.8333, 0.1861], ["C", 0.5, 1.0, 0.1861], ["C", 0.6667, 0.3333, 0.1861], ["C", 0.8333, 0.6667, 0.1861], ["C", 0.8333, 0.1667, 0.1861], ["Si", 1.0, 0.5, 0.2292], ["Si", 0.1667, 0.8333, 0.2292], ["Si", 0.0, 0.0, 0.2292], ["Si", 0.1667, 0.3333, 0.2292], ["Si", 0.3333, 0.6667, 0.2292], ["Si", 0.3333, 0.1667, 0.2292], ["Si", 0.5, 0.5, 0.2292], ["Si", 0.6667, 0.8333, 0.2292], ["Si", 0.5, 1.0, 0.2292], ["Si", 0.6667, 0.3333, 0.2292], ["Si", 0.8333, 0.6667, 0.2292], ["Si", 0.8333, 0.1667, 0.2292], ["C", 0.1667, 0.6667, 0.2435], ["C", 0.3333, 0.0, 0.2435], ["C", 0.1667, 0.1667, 0.2435], ["C", 0.3333, 0.5, 0.2435], ["C", 0.5, 0.8333, 0.2435], ["C", 0.5, 0.3333, 0.2435], ["C", 0.6667, 0.6667, 0.2435], ["C", 0.8333, 0.0, 0.2435], ["C", 0.6667, 0.1667, 0.2435], ["C", 0.8333, 0.5, 0.2435], ["C", 0.0, 0.8333, 0.2435], ["C", 0.0, 0.3333, 0.2435], ["H", 0.1667, 0.6667, 0.2678], ["H", 0.3333, 0.0, 0.2678], ["H", 0.1667, 0.1667, 0.2678], ["H", 0.3333, 0.5, 0.2678], ["H", 0.5, 0.8333, 0.2678], ["H", 0.5, 0.3333, 0.2678], ["H", 0.6667, 0.6667, 0.2678], ["H", 0.8333, 0.0, 0.2678], ["H", 0.6667, 0.1667, 0.2678], ["H", 0.8333, 0.5, 0.2678], ["H", 0.0, 0.8333, 0.2678], ["H", 0.0, 0.3333, 0.2678], ["O", 0.5702, 0.3213, 0.8512], ["O", 0.3344, 0.6738, 0.9615], ["Sc", 0.5963, 0.1283, 0.8697], ["Hf", 0.8382, 0.79, 0.7549], ["Sc", 0.6428, 0.9918, 0.7411], ["Sc", 0.6615, 0.503, 0.6903], ["O", 0.0027, 0.8471, 0.7166], ["N", 0.9098, 0.9861, 0.8478], ["Hf", 0.0371, 0.1812, 0.8725], ["Hf", 0.3806, 0.3165, 0.8749], ["Sc", 0.8286, 0.868, 0.6882], ["O", 0.6742, 0.6409, 0.7843], ["N", 0.832, 0.6854, 0.9048], ["O", 0.5601, 0.7829, 0.8318], ["N", 0.492, 0.5035, 0.6641], ["O", 0.9087, 0.2033, 0.9049], ["O", 0.9484, 0.5076, 0.8992], ["O", 0.9948, 0.5074, 0.662], ["N", 0.6782, 0.6767, 0.719], ["Sc", 0.5177, 0.5262, 0.7477], ["Sc", 0.2829, 0.8785, 0.8709], ["N", 0.2424, 0.3992, 0.8909], ["N", 0.6722, 0.3324, 0.6651], ["Hf", 0.7363, 0.4922, 0.8815], ["Hf", 0.2355, 0.3908, 0.8111], ["Hf", 0.8531, 0.3253, 0.6878], ["O", 0.4824, 0.0091, 0.662], ["N", 0.4943, 0.681, 0.9115], ["O", 0.9886, 0.7503, 0.7721], ["O", 0.8403, 0.1783, 0.9635], ["N", 0.0501, 0.3314, 0.839], ["N", 0.4869, 0.9779, 0.9026], ["Sc", 0.1901, 0.5375, 0.7415], ["Sc", 0.8536, 0.3288, 0.9319], ["Hf", 0.3439, 0.843, 0.691], ["O", 0.1681, 0.3409, 0.6607], ["O", 0.7306, 0.1453, 0.836], ["N", 0.9867, 0.3608, 0.7288], ["Sc", 0.9926, 0.6649, 0.6914], ["Hf", 0.498, 0.845, 0.9353], ["O", 0.4982, 0.0077, 0.9642], ["O", 0.0167, 0.0092, 0.9641], ["O", 0.6842, 0.2871, 0.903], ["O", 0.1582, 0.8325, 0.6623], ["N", 0.4815, 0.3412, 0.7199], ["Sc", 0.1526, 0.0172, 0.6878], ["Sc", 0.5899, 0.4521, 0.8132], ["O", 0.3514, 0.1511, 0.9022], ["O", 0.6462, 0.3246, 0.7867], ["Sc", 0.5044, 0.1822, 0.6936], ["N", 0.2737, 0.6827, 0.8554], ["O", 0.4412, 0.9979, 0.8359], ["O", 0.1662, 0.7024, 0.7207], ["Sc", 0.1007, 0.0126, 0.8132], ["Sc", 0.4371, 0.6396, 0.8679], ["O", 0.3307, 0.1754, 0.6627], ["Sc", 0.8844, 0.0459, 0.938], ["N", 0.3454, 0.5116, 0.7219], ["O", 0.989, 0.507, 0.9609], ["N", 0.4859, 0.8343, 0.717], ["Sc", 0.9844, 0.1747, 0.7438], ["Sc", 0.1786, 0.0161, 0.9331], ["Sc", 0.5058, 0.6844, 0.6914], ["O", 0.4108, 0.3852, 0.7846], ["Hf", 0.9911, 0.6771, 0.9319], ["O", 0.4959, 0.5095, 0.9622], ["O", 0.2697, 0.5777, 0.7879], ["O", 0.7543, 0.6217, 0.8429], ["Sc", 0.5075, 0.1635, 0.9335], ["Sc", 0.7964, 0.3431, 0.7521], ["O", 0.8353, 0.4979, 0.7144], ["O", 0.8252, 0.9758, 0.7276], ["O", 0.3179, 0.002, 0.7142], ["O", 0.1465, 0.8356, 0.9634], ["Sc", 0.3874, 0.7813, 0.8126], ["N", 0.6867, 0.8613, 0.9569], ["N", 0.8723, 0.9356, 0.7888], ["O", 0.8335, 0.6696, 0.9633], ["O", 0.0326, 0.0369, 0.9059], ["O", 0.1707, 0.3436, 0.9623], ["O", 0.1212, 0.8852, 0.8433], ["O", 0.4325, 0.4782, 0.8399], ["Sc", 0.2952, 0.2156, 0.7562], ["O", 0.5565, 0.4614, 0.9018], ["N", 0.782, 0.1636, 0.7745], ["O", 0.3421, 0.6888, 0.6616], ["Hf", 0.6004, 0.1253, 0.8016], ["O", 0.1617, 0.173, 0.7191], ["Sc", 0.3246, 0.4912, 0.9351], ["Sc", 0.1075, 0.491, 0.8715], ["Hf", 0.752, 0.8011, 0.823], ["O", 0.493, 0.9347, 0.7786], ["O", 0.8352, 0.6735, 0.6627], ["Sc", 0.163, 0.863, 0.749], ["O", 0.6769, 0.1881, 0.7187], ["O", 0.6631, 0.8312, 0.6607], ["O", 0.6759, 0.3211, 0.9615], ["O", 0.2419, 0.0336, 0.778], ["O", 0.3434, 0.1579, 0.9625], ["O", 0.837, 0.1721, 0.6608], ["N", 0.1319, 0.8398, 0.9049], ["Hf", 0.3167, 0.3572, 0.691], ["Sc", 0.6593, 0.6555, 0.9329], ["N", 0.9952, 0.9975, 0.6619], ["Sc", 0.981, 0.8581, 0.8774], ["Sc", 0.8989, 0.1442, 0.8104], ["N", 0.1123, 0.2238, 0.7827], ["O", 0.216, 0.1945, 0.844]]}, "structure_after_r2scan": {"lattice_angstrom": [[9.228, 5.328, 0.0], [-9.228, 5.328, 0.0], [0.0, 0.0, 43.95]], "sites_fractional": [["Si", 0.9979, 0.499, 0.6232], ["Si", 0.1624, 0.8319, 0.6233], ["Si", 0.9976, 0.9995, 0.6238], ["Si", 0.1641, 0.3334, 0.6235], ["Si", 0.3328, 0.6671, 0.6236], ["Si", 0.331, 0.1681, 0.6237], ["Si", 0.4968, 0.4991, 0.6249], ["Si", 0.6652, 0.8327, 0.623], ["Si", 0.4974, 0.0012, 0.6239], ["Si", 0.6651, 0.3305, 0.6255], ["Si", 0.8316, 0.6663, 0.6237], ["Si", 0.8317, 0.1637, 0.6229], ["C", 0.1653, 0.6663, 0.6099], ["C", 0.3298, 0.9998, 0.6099], ["C", 0.1654, 0.1672, 0.6093], ["C", 0.3317, 0.5009, 0.6095], ["C", 0.4987, 0.8346, 0.6097], ["C", 0.4992, 0.3327, 0.6102], ["C", 0.665, 0.6653, 0.6096], ["C", 0.8312, 0.9986, 0.6089], ["C", 0.6646, 0.1651, 0.6097], ["C", 0.8311, 0.4991, 0.61], ["C", 0.9977, 0.8316, 0.6092], ["C", 0.9979, 0.3331, 0.6093], ["Si", 0.1663, 0.6664, 0.5664], ["Si", 0.3325, 0.0001, 0.5665], ["Si", 0.1666, 0.1668, 0.5664], ["Si", 0.3333, 0.5002, 0.5666], ["Si", 0.5, 0.8338, 0.5665], ["Si", 0.5, 0.3332, 0.5669], ["Si", 0.6664, 0.6661, 0.5666], ["Si", 0.8329, 0.9997, 0.5662], ["Si", 0.666, 0.1663, 0.5666], ["Si", 0.8325, 0.4996, 0.5667], ["Si", 0.9995, 0.8328, 0.5663], ["Si", 0.9997, 0.3334, 0.5663], ["C", 0.1667, 0.5, 0.552], ["C", 0.3333, 0.8333, 0.552], ["C", 0.1667, 1.0, 0.552], ["C", 0.3333, 0.3333, 0.552], ["C", 0.5, 0.6667, 0.552], ["C", 0.5, 0.1667, 0.552], ["C", 0.6667, 0.5, 0.552], ["C", 0.8333, 0.8333, 0.552], ["C", 0.6667, 1.0, 0.552], ["C", 0.8333, 0.3333, 0.552], ["C", 0.0, 0.6667, 0.552], ["C", 0.0, 0.1667, 0.552], ["Si", 0.1667, 0.5, 0.5089], ["Si", 0.3333, 0.8333, 0.5089], ["Si", 0.1667, 1.0, 0.5089], ["Si", 0.3333, 0.3333, 0.5089], ["Si", 0.5, 0.6667, 0.5089], ["Si", 0.5, 0.1667, 0.5089], ["Si", 0.6667, 0.5, 0.5089], ["Si", 0.8333, 0.8333, 0.5089], ["Si", 0.6667, 1.0, 0.5089], ["Si", 0.8333, 0.3333, 0.5089], ["Si", 0.0, 0.6667, 0.5089], ["Si", 0.0, 0.1667, 0.5089], ["C", 0.1667, 0.6667, 0.4946], ["C", 0.3333, 0.0, 0.4946], ["C", 0.1667, 0.1667, 0.4946], ["C", 0.3333, 0.5, 0.4946], ["C", 0.5, 0.8333, 0.4946], ["C", 0.5, 0.3333, 0.4946], ["C", 0.6667, 0.6667, 0.4946], ["C", 0.8333, 0.0, 0.4946], ["C", 0.6667, 0.1667, 0.4946], ["C", 0.8333, 0.5, 0.4946], ["C", 0.0, 0.8333, 0.4946], ["C", 0.0, 0.3333, 0.4946], ["Si", 0.1667, 0.6667, 0.4516], ["Si", 0.3333, 0.0, 0.4516], ["Si", 0.1667, 0.1667, 0.4516], ["Si", 0.3333, 0.5, 0.4516], ["Si", 0.5, 0.8333, 0.4516], ["Si", 0.5, 0.3333, 0.4516], ["Si", 0.6667, 0.6667, 0.4516], ["Si", 0.8333, 0.0, 0.4516], ["Si", 0.6667, 0.1667, 0.4516], ["Si", 0.8333, 0.5, 0.4516], ["Si", 0.0, 0.8333, 0.4516], ["Si", 0.0, 0.3333, 0.4516], ["C", 1.0, 0.5, 0.4375], ["C", 0.1667, 0.8333, 0.4375], ["C", 0.0, 0.0, 0.4375], ["C", 0.1667, 0.3333, 0.4375], ["C", 0.3333, 0.6667, 0.4375], ["C", 0.3333, 0.1667, 0.4375], ["C", 0.5, 0.5, 0.4375], ["C", 0.6667, 0.8333, 0.4375], ["C", 0.5, 1.0, 0.4375], ["C", 0.6667, 0.3333, 0.4375], ["C", 0.8333, 0.6667, 0.4375], ["C", 0.8333, 0.1667, 0.4375], ["Si", 1.0, 0.5, 0.3944], ["Si", 0.1667, 0.8333, 0.3944], ["Si", 0.0, 0.0, 0.3944], ["Si", 0.1667, 0.3333, 0.3944], ["Si", 0.3333, 0.6667, 0.3944], ["Si", 0.3333, 0.1667, 0.3944], ["Si", 0.5, 0.5, 0.3944], ["Si", 0.6667, 0.8333, 0.3944], ["Si", 0.5, 1.0, 0.3944], ["Si", 0.6667, 0.3333, 0.3944], ["Si", 0.8333, 0.6667, 0.3944], ["Si", 0.8333, 0.1667, 0.3944], ["C", 0.1667, 0.6667, 0.38], ["C", 0.3333, 0.0, 0.38], ["C", 0.1667, 0.1667, 0.38], ["C", 0.3333, 0.5, 0.38], ["C", 0.5, 0.8333, 0.38], ["C", 0.5, 0.3333, 0.38], ["C", 0.6667, 0.6667, 0.38], ["C", 0.8333, 0.0, 0.38], ["C", 0.6667, 0.1667, 0.38], ["C", 0.8333, 0.5, 0.38], ["C", 0.0, 0.8333, 0.38], ["C", 0.0, 0.3333, 0.38], ["H", 0.1667, 0.6667, 0.3557], ["H", 0.3333, 0.0, 0.3557], ["H", 0.1667, 0.1667, 0.3557], ["H", 0.3333, 0.5, 0.3557], ["H", 0.5, 0.8333, 0.3557], ["H", 0.5, 0.3333, 0.3557], ["H", 0.6667, 0.6667, 0.3557], ["H", 0.8333, 0.0, 0.3557], ["H", 0.6667, 0.1667, 0.3557], ["H", 0.8333, 0.5, 0.3557], ["H", 0.0, 0.8333, 0.3557], ["H", 0.0, 0.3333, 0.3557], ["Si", 0.9999, 0.4999, 0.9991], ["Si", 0.1646, 0.8329, 0.0005], ["Si", 0.0055, 0.0012, 0.0014], ["Si", 0.1679, 0.3333, 0.9992], ["Si", 0.3334, 0.6663, 0.9995], ["Si", 0.3366, 0.1654, 0.9998], ["Si", 0.5008, 0.5, 0.9995], ["Si", 0.6736, 0.8386, 0.9969], ["Si", 0.5004, 0.0004, 0.0014], ["Si", 0.67, 0.3313, 0.9988], ["Si", 0.8343, 0.6664, 0.0004], ["Si", 0.8357, 0.1682, 0.001], ["C", 0.1669, 0.6661, 0.0134], ["C", 0.3329, 0.9983, 0.0148], ["C", 0.1712, 0.1687, 0.0142], ["C", 0.3344, 0.5005, 0.0138], ["C", 0.5028, 0.833, 0.0131], ["C", 0.5033, 0.3338, 0.0131], ["C", 0.6677, 0.6687, 0.013], ["C", 0.8369, 0.0015, 0.0139], ["C", 0.6682, 0.1663, 0.0147], ["C", 0.834, 0.4991, 0.0139], ["C", 0.9996, 0.8326, 0.0152], ["C", 0.002, 0.3352, 0.0139], ["Si", 0.1665, 0.6663, 0.0569], ["Si", 0.3328, 0.9995, 0.0574], ["Si", 0.1678, 0.1673, 0.0572], ["Si", 0.3334, 0.5001, 0.0569], ["Si", 0.5008, 0.8328, 0.0567], ["Si", 0.5007, 0.3334, 0.0567], ["Si", 0.6666, 0.6675, 0.0566], ["Si", 0.8334, 0.9997, 0.0571], ["Si", 0.667, 0.1669, 0.0574], ["Si", 0.8332, 0.4994, 0.057], ["Si", 0.9998, 0.8331, 0.0576], ["Si", 0.0005, 0.334, 0.057], ["C", 0.1667, 0.5, 0.0715], ["C", 0.3333, 0.8333, 0.0715], ["C", 0.1667, 1.0, 0.0715], ["C", 0.3333, 0.3333, 0.0715], ["C", 0.5, 0.6667, 0.0715], ["C", 0.5, 0.1667, 0.0715], ["C", 0.6667, 0.5, 0.0715], ["C", 0.8333, 0.8333, 0.0715], ["C", 0.6667, 1.0, 0.0715], ["C", 0.8333, 0.3333, 0.0715], ["C", 0.0, 0.6667, 0.0715], ["C", 0.0, 0.1667, 0.0715], ["Si", 0.1667, 0.5, 0.1146], ["Si", 0.3333, 0.8333, 0.1146], ["Si", 0.1667, 1.0, 0.1146], ["Si", 0.3333, 0.3333, 0.1146], ["Si", 0.5, 0.6667, 0.1146], ["Si", 0.5, 0.1667, 0.1146], ["Si", 0.6667, 0.5, 0.1146], ["Si", 0.8333, 0.8333, 0.1146], ["Si", 0.6667, 1.0, 0.1146], ["Si", 0.8333, 0.3333, 0.1146], ["Si", 0.0, 0.6667, 0.1146], ["Si", 0.0, 0.1667, 0.1146], ["C", 0.1667, 0.6667, 0.1289], ["C", 0.3333, 0.0, 0.1289], ["C", 0.1667, 0.1667, 0.1289], ["C", 0.3333, 0.5, 0.1289], ["C", 0.5, 0.8333, 0.1289], ["C", 0.5, 0.3333, 0.1289], ["C", 0.6667, 0.6667, 0.1289], ["C", 0.8333, 0.0, 0.1289], ["C", 0.6667, 0.1667, 0.1289], ["C", 0.8333, 0.5, 0.1289], ["C", 0.0, 0.8333, 0.1289], ["C", 0.0, 0.3333, 0.1289], ["Si", 0.1667, 0.6667, 0.1719], ["Si", 0.3333, 0.0, 0.1719], ["Si", 0.1667, 0.1667, 0.1719], ["Si", 0.3333, 0.5, 0.1719], ["Si", 0.5, 0.8333, 0.1719], ["Si", 0.5, 0.3333, 0.1719], ["Si", 0.6667, 0.6667, 0.1719], ["Si", 0.8333, 0.0, 0.1719], ["Si", 0.6667, 0.1667, 0.1719], ["Si", 0.8333, 0.5, 0.1719], ["Si", 0.0, 0.8333, 0.1719], ["Si", 0.0, 0.3333, 0.1719], ["C", 1.0, 0.5, 0.1861], ["C", 0.1667, 0.8333, 0.1861], ["C", 0.0, 0.0, 0.1861], ["C", 0.1667, 0.3333, 0.1861], ["C", 0.3333, 0.6667, 0.1861], ["C", 0.3333, 0.1667, 0.1861], ["C", 0.5, 0.5, 0.1861], ["C", 0.6667, 0.8333, 0.1861], ["C", 0.5, 1.0, 0.1861], ["C", 0.6667, 0.3333, 0.1861], ["C", 0.8333, 0.6667, 0.1861], ["C", 0.8333, 0.1667, 0.1861], ["Si", 1.0, 0.5, 0.2292], ["Si", 0.1667, 0.8333, 0.2292], ["Si", 0.0, 0.0, 0.2292], ["Si", 0.1667, 0.3333, 0.2292], ["Si", 0.3333, 0.6667, 0.2292], ["Si", 0.3333, 0.1667, 0.2292], ["Si", 0.5, 0.5, 0.2292], ["Si", 0.6667, 0.8333, 0.2292], ["Si", 0.5, 1.0, 0.2292], ["Si", 0.6667, 0.3333, 0.2292], ["Si", 0.8333, 0.6667, 0.2292], ["Si", 0.8333, 0.1667, 0.2292], ["C", 0.1667, 0.6667, 0.2435], ["C", 0.3333, 0.0, 0.2435], ["C", 0.1667, 0.1667, 0.2435], ["C", 0.3333, 0.5, 0.2435], ["C", 0.5, 0.8333, 0.2435], ["C", 0.5, 0.3333, 0.2435], ["C", 0.6667, 0.6667, 0.2435], ["C", 0.8333, 0.0, 0.2435], ["C", 0.6667, 0.1667, 0.2435], ["C", 0.8333, 0.5, 0.2435], ["C", 0.0, 0.8333, 0.2435], ["C", 0.0, 0.3333, 0.2435], ["H", 0.1667, 0.6667, 0.2678], ["H", 0.3333, 0.0, 0.2678], ["H", 0.1667, 0.1667, 0.2678], ["H", 0.3333, 0.5, 0.2678], ["H", 0.5, 0.8333, 0.2678], ["H", 0.5, 0.3333, 0.2678], ["H", 0.6667, 0.6667, 0.2678], ["H", 0.8333, 0.0, 0.2678], ["H", 0.6667, 0.1667, 0.2678], ["H", 0.8333, 0.5, 0.2678], ["H", 0.0, 0.8333, 0.2678], ["H", 0.0, 0.3333, 0.2678], ["O", 0.5705, 0.31, 0.8508], ["O", 0.3347, 0.6669, 0.9613], ["Sc", 0.6025, 0.1193, 0.8698], ["Hf", 0.8366, 0.7774, 0.7544], ["Sc", 0.643, 0.9846, 0.7406], ["Sc", 0.6607, 0.496, 0.6899], ["O", 0.0017, 0.8386, 0.716], ["N", 0.9143, 0.9755, 0.8474], ["Hf", 0.035, 0.17, 0.8723], ["Hf", 0.3811, 0.3062, 0.8743], ["Sc", 0.8278, 0.8607, 0.688], ["O", 0.6736, 0.6307, 0.784], ["N", 0.8345, 0.6756, 0.9044], ["O", 0.5635, 0.7703, 0.8317], ["N", 0.4907, 0.4966, 0.6639], ["O", 0.9046, 0.1924, 0.9042], ["O", 0.9531, 0.4989, 0.8997], ["O", 0.9922, 0.4998, 0.6615], ["N", 0.6758, 0.6675, 0.7187], ["Sc", 0.5141, 0.5155, 0.7475], ["Sc", 0.286, 0.8685, 0.8706], ["N", 0.2455, 0.3938, 0.8904], ["N", 0.6699, 0.3249, 0.6648], ["Hf", 0.7357, 0.483, 0.881], ["Hf", 0.237, 0.3816, 0.8106], ["Hf", 0.8523, 0.3184, 0.6875], ["O", 0.481, 0.0025, 0.6616], ["N", 0.4954, 0.6746, 0.9116], ["O", 0.9821, 0.7274, 0.7701], ["O", 0.8425, 0.1724, 0.9633], ["N", 0.0516, 0.3224, 0.8384], ["N", 0.4893, 0.9721, 0.9026], ["Sc", 0.1899, 0.5291, 0.7412], ["Sc", 0.8542, 0.3224, 0.932], ["Hf", 0.3433, 0.8369, 0.6905], ["O", 0.1663, 0.3355, 0.6604], ["O", 0.7346, 0.1325, 0.8356], ["N", 0.9867, 0.3518, 0.7283], ["Sc", 0.992, 0.657, 0.6907], ["Hf", 0.4975, 0.8377, 0.9355], ["O", 0.499, 0.0021, 0.964], ["O", 0.0173, 0.0061, 0.964], ["O", 0.6844, 0.2808, 0.9029], ["O", 0.1576, 0.8265, 0.6619], ["N", 0.4803, 0.3332, 0.7194], ["Sc", 0.1522, 0.0094, 0.6876], ["Sc", 0.5901, 0.4406, 0.8125], ["O", 0.3509, 0.1462, 0.9029], ["O", 0.6454, 0.3124, 0.7863], ["Sc", 0.504, 0.1746, 0.6934], ["N", 0.2774, 0.6724, 0.8549], ["O", 0.446, 0.9882, 0.8362], ["O", 0.1659, 0.6929, 0.7198], ["Sc", 0.1028, 0.0053, 0.8134], ["Sc", 0.4391, 0.6266, 0.8681], ["O", 0.3288, 0.1688, 0.6625], ["Sc", 0.8843, 0.0386, 0.9378], ["N", 0.3442, 0.5034, 0.7213], ["O", 0.9909, 0.5007, 0.961], ["N", 0.4868, 0.8291, 0.716], ["Sc", 0.9861, 0.1656, 0.7429], ["Sc", 0.1786, 0.0096, 0.9334], ["Sc", 0.5042, 0.6775, 0.6911], ["O", 0.4112, 0.3718, 0.784], ["Hf", 0.993, 0.6693, 0.9321], ["O", 0.4981, 0.503, 0.9619], ["O", 0.2723, 0.5683, 0.7873], ["O", 0.7581, 0.6104, 0.8421], ["Sc", 0.5079, 0.157, 0.9337], ["Sc", 0.7963, 0.3347, 0.7518], ["O", 0.8355, 0.4897, 0.7137], ["O", 0.824, 0.9676, 0.7272], ["O", 0.3163, 0.9943, 0.714], ["O", 0.1474, 0.8303, 0.9633], ["Sc", 0.3918, 0.7707, 0.8127], ["N", 0.6874, 0.855, 0.9565], ["N", 0.8748, 0.9243, 0.7884], ["O", 0.8352, 0.6647, 0.9631], ["O", 0.0322, 0.0281, 0.9057], ["O", 0.171, 0.3382, 0.9622], ["O", 0.1261, 0.877, 0.8431], ["O", 0.4333, 0.4666, 0.839], ["Sc", 0.2962, 0.2025, 0.7554], ["O", 0.5573, 0.4596, 0.9], ["N", 0.7839, 0.1548, 0.7739], ["O", 0.341, 0.6828, 0.6614], ["Hf", 0.6033, 0.115, 0.8017], ["O", 0.1622, 0.1654, 0.7185], ["Sc", 0.3259, 0.4838, 0.9353], ["Sc", 0.1093, 0.4819, 0.8711], ["Hf", 0.7547, 0.789, 0.8228], ["O", 0.4968, 0.9249, 0.7788], ["O", 0.8336, 0.6666, 0.6624], ["Sc", 0.1591, 0.849, 0.7485], ["O", 0.6765, 0.1807, 0.7184], ["O", 0.6632, 0.8251, 0.6605], ["O", 0.6766, 0.3158, 0.9614], ["O", 0.2369, 0.0189, 0.7774], ["O", 0.3437, 0.1531, 0.9625], ["O", 0.8368, 0.1681, 0.6602], ["N", 0.1355, 0.8321, 0.9048], ["Hf", 0.3137, 0.3492, 0.6902], ["Sc", 0.6619, 0.6496, 0.9328], ["N", 0.9949, 0.9906, 0.6618], ["Sc", 0.9841, 0.8488, 0.8771], ["Sc", 0.9011, 0.134, 0.8094], ["N", 0.1148, 0.2148, 0.7821], ["O", 0.2166, 0.1853, 0.8438]]}, "definitions": "The barrier for holes is the channel's valence edge less the insulator's, and that for electrons is the insulator's conduction edge less the channel's. By our own rule, the glass's valence edge passes over one filled level for every 20 anions, which in oxides usually puts it 0.2 to 0.7 eV under the highest, and with nitrogen can put it further. Its conduction edge passes over up to as many empty levels that are spread over fewer than ten atoms.", "run_times": ["r²SCAN and HSE06 on the channel's crystal (8 atoms): 8 s on 16 vCPUs (Intel Xeon).", "melt, quench and vibrations of the glass with PET-MAD, 6 runs (107 atoms): 1,738 to 2,647 s each on 4 vCPUs (AMD EPYC).", "r²SCAN relaxation of the glass in the DFT code, 6 runs (107 atoms): 257 to 616 s each on 16 vCPUs (Intel Xeon).", "levels of the glass in the DFT code, once with HSE06 and twice with dielectric-dependent PBE0, 6 runs (107 atoms): 509 to 854 s each on 16 vCPUs (Intel Xeon).", "melt and quench of the insulator on the channel with PET-MAD, 10 runs (276 atoms): 766 to 2,178 s each on 16 vCPUs (AMD EPYC, Intel Xeon).", "r²SCAN relaxation of the stack in the DFT code, 10 runs (372 atoms): 337 to 952 s each on 16 vCPUs (Intel Xeon)."]}